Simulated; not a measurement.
{"formula": "TbTmO2(OH)2", "space_group": "Pm", "property": "relaxed structure and formation energy", "method": {"name": "r²SCAN", "program": "our DFT code", "known_error": "On compounds of trivalent lanthanides with 4f in the core in our tests, it missed measured volumes by 1.5% and five formation enthalpies by 0.1 eV per atom on average. Its competing phases and elements may have used any of our builds. Put on one zero, their energies agreed within 0.13 meV per atom in nine of ten, but about one magnetic run in fifty ended in another state."}, "notes": ["A learned potential took the relaxation's first steps, and DFT finished it. No distortion of lower symmetry was looked for, except any that an order of spins or orbitals brings, so the crystal may be unstable against one.", "The hull is built from a list of measured and predicted phases of these elements, in the same method. Most of those were relaxed by a learned potential and then loosely by DFT, which in a few left the potential's cell as it was.", "The formation energy leaves out zero-point energy, which matters with so much hydrogen.", "A label such as O1 counts that element's sites, in the structure's order.", "Our list of phases has no other structure of this formula, so none was compared.", "Tb and Tm are calculated as trivalent, with their 4f electrons held in the core, so those moments and levels are left out. Their PAW files are pslibrary's, regenerated with an added f projector that was set by agreement with VASP.", "The gap in r²SCAN is usually too narrow, unless a real 4f level lies inside it."], "structure": {"cell": {"a": 4.275, "b": 3.605, "c": 5.923, "beta": 109.09}, "sites": [["Tb", "1a", 0, 0, 0], ["Tm", "1b", 0.3339, 0.5, 0.6215], ["O", "1a", 0.4212, 0, 0.3781], ["O", "1a", 0.4294, 0, 0.855], ["O", "1b", 0.8969, 0.5, 0.7531], ["O", "1b", 0.9209, 0.5, 0.2546], ["H", "1a", 0.6556, 0, 0.4053], ["H", "1b", 0.6928, 0.5, 0.247]], "relaxed_in": "r²SCAN", "before_relaxation": {"source": "a calculated one from the Open Quantum Materials Database", "space_group": "Pm", "cell": {"a": 4.271, "b": 3.58, "c": 5.9, "beta": 109.34}, "sites": [["Tb", "1a", 0, 0, 0], ["Tm", "1b", 0.3317, 0.5, 0.62], ["O", "1a", 0.4221, 0, 0.3768], ["O", "1a", 0.4304, 0, 0.856], ["O", "1b", 0.8959, 0.5, 0.7506], ["O", "1b", 0.9151, 0.5, 0.2528], ["H", "1a", 0.6611, 0, 0.4094], ["H", "1b", 0.6834, 0.5, 0.2434]]}}, "values": {"formation_energy_eV_per_atom": -2.909, "energy_above_hull_meV_per_atom": 3, "band_gap_eV": 4.65, "gap_is_direct": false, "least_direct_gap_eV": 4.72, "density_g_per_cm3": 7.58, "volume_Å3_per_atom": 10.79, "magnetic_order_without_4f_moments": "none", "dimensions_of_bonding": 3, "is_polar": true, "nearest_neighbours_Å": {"O–H": 0.96, "Tm–O": 2.23, "Tb–O": 2.27}, "neighbours": {"Tb": "7 O at 2.27 to 2.44 Å", "Tm": "7 O at 2.23 to 2.41 Å", "O1": "1 H at 0.96 Å, 1 Tb at 2.37 Å and 2 Tm at 2.41 Å", "O2": "2 Tm at 2.23 Å and 2 Tb at 2.27 and 2.31 Å", "O3": "2 Tm at 2.25 and 2.27 Å and 2 Tb at 2.27 Å", "O4": "1 H at 0.96 Å, 1 Tm at 2.31 Å and 2 Tb at 2.44 Å", "H1 and H2": "1 O at 0.96 Å, facing 2 O at 2.41 to 2.45 Å (O–H···O 121 to 125°)"}, "shortest_distances_of_other_pairs_Å": {"Tb–Tm": 3.49, "Tb–Tb": 3.61, "Tm–Tm": 3.61}, "lowest_mixture_of_other_formulas": [{"formula": "TbO(OH)", "space_group": "P2_1/m", "share_of_atoms": 0.5, "formation_energy_eV_per_atom": -2.877, "structure_is_from": "the Materials Project"}, {"formula": "TmO(OH)", "space_group": "P2_1/m", "share_of_atoms": 0.5, "formation_energy_eV_per_atom": -2.946, "structure_is_by_analogy": true}], "energy_above_that_mixture_meV_per_atom": 3}, "notes_on_the_results": {"notes": ["Through its 7 O, Tb shares edges with 2 Tb and 6 Tm, and corners with 2 Tb. Through its 7 O, Tm shares edges with 6 Tb and 2 Tm, and corners with 2 Tm.", "The formation energy is relative to hcp Tb (taken without spin, though weak 5d moments would lower that metal by about 20 meV per atom in r²SCAN with 4f frozen), hcp Tm (taken without spin, though weak 5d moments would lower that metal by about 25 meV per atom in r²SCAN with 4f frozen), O₂ molecules and H₂ molecules.", "Holding 4f in the core leaves false steps in formation energy from one lanthanide to the next. In our tests against measurement, and relative to La₂O₃, the sesquioxides in plain r²SCAN are bound too weakly by 0.4 eV for each Pr, 0.25 for Nd and 0.1 for Sm, and too strongly by up to 0.1 for Tb to Er and 0.2 for Tm. Gd's and Lu's, with 4f in the valence, are 0.15 and 0.2 too weak on that scale. The steps are smaller in alloys. The energy above the hull mostly cancels these steps. A frozen 4f shell overstates the lanthanides' contraction. In our r²SCAN tests against measured cells, insulators' volumes were typically 2% too large with Pr or Nd and 1 to 2% too small with Dy to Tm, against 0.5% too large with Y, La or Lu. Tb's filled 4f level can really lie above the anions' bands, and narrow the gap greatly. Tb₂O₃'s measured optical gap is 3.8 eV (quoted by Gillen et al., arXiv:1208.0503), while in our test HSE06 gave 5.1 with Tb's 4f shell frozen. Tm's empty 4f level may really lie below the conduction band, and narrow the gap.", "No moments survive from a start with parallel spins.", "The band gap is indirect, from the zone-boundary point k = (0, 0, 0.5) to Γ. The least direct gap lies at Γ. Here k is in the reciprocal axes of the conventional cell."]}, "run_times": {"relaxation_and_ground_state": ["The learned potential PET-OMat, first guess at the structure, which DFT may not use (8 atoms): 13 s on 4 vCPUs (AMD EPYC).", "Our DFT code, r²SCAN single point, 2 runs (8 atoms): 18 s (96 k-points, spin-polarised) and 31 s (440 k-points) on 4 vCPUs (Intel Xeon).", "Our DFT code, r²SCAN relaxation (8 atoms, 96 k-points, 7 steps): 15 s on 4 vCPUs (Intel Xeon).", "Our DFT code, r²SCAN single point with band energies, 2 runs (8 atoms, 96 k-points): 8 s (bands at 20 k-points) and 17 s (bands at 198 k-points) on 4 vCPUs (Intel Xeon).", "Together these used 6.8 vCPU-minutes."]}}